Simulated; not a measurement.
{"formula": "Eu6TeO12", "space_group": "R-3", "property": "orbital make-up of the electronic states", "method": {"name": "r²SCAN, with Löwdin's projections of the states", "program": "our DFT code", "known_error": "In our tests on 61 crystals, our DFT code and VASP agreed within 0.05 eV on a centre and 1 point on a share nine times in ten, but another choice of orbitals often changes a share by 10 to 60% of itself, and typically moves a centre by 0.1 eV, or by 0.3 for an early metal's d and 0.7 for a metal's p."}, "notes": ["Our DFT code projects the states on free atoms' orbitals, made orthogonal by Löwdin's method, and our own script averages over energy, so counts and shares are approximate.", "A shell's centre is the mean energy of the middle 80% of its filled states, over all its element's atoms, and its marks are the means around their 10% and 90% points. Its count includes its share of the bonds, so a formally empty shell has one too.", "What a shell has below the lowest energy that is counted, as in the 2s bands of N, O and F, is left out, so its count can be short.", "Energies are from the valence-band top, and states are counted down to −12 eV, or −17 for Te 5s. A shell may have gaps between its marks, so its centre is a mean and needn't be a level. Weight in a distant band can pull a mark far out, and the centre too.", "The shares of the highest filled and the lowest empty state are means over any states that are degenerate with them. Those within 0.3 eV can differ, since a flatter band nearby can outweigh that state.", "The rest of the states lies in shells that aren't named, such as most elements' outer s, or in no orbital, as between the atoms. Most metals' empty p shells aren't projected on, so their neighbours' counts and shares take in part of that weight.", "The d shell of Eu is wide enough to take in part of the neighbours' states, so its weight in the filled states can be too high.", "These states are calculated without spin–orbit coupling, which would split Eu 4f and Te 5p.", "The remaining notes are on the crystal's structure and ground state.", "r²SCAN puts Eu's filled 4f levels too high, which narrows the gap of a compound of divalent Eu or closes it, and its volume can be 5% too small. It also binds trivalent Eu too weakly, by about 0.6 eV for each Eu atom beyond its usual error, in our test against measurement.", "Beside the open 4f shell of trivalent Ce, Eu or Yb, the gap in r²SCAN usually opens at the 4f levels, and was 4 to 8 times too narrow in our tests on five oxides.", "r²SCAN can choose the wrong magnetic order, or give one to a crystal that really has none."], "caution": "The crystal's structure or ground state is in some doubt; see the notes after the results.", "structure": {"cell": {"a": 9.94, "c": 9.584}, "sites": [["Eu", "18f", 0.0459, 0.2556, 0.6495], ["Te", "3a", 0, 0, 0], ["O", "18f", 0.0325, 0.2262, 0.4023], ["O", "18f", 0.0443, 0.1834, 0.8914]], "relaxed_in": "r²SCAN", "starting_structure": "a guess, made by putting other elements into another crystal's structure, and relaxing or resizing it with learned potentials"}, "values": {"filled_shells": {"Eu 5d": {"electrons_per_atom": 1.1, "centre_eV": -3.09, "lower_mark_eV": -4.5, "upper_mark_eV": -1.8}, "Eu 4f": {"electrons_per_atom": 6.2, "centre_eV": -0.98, "lower_mark_eV": -2.1, "upper_mark_eV": -0.4}, "Te 5s": {"electrons_per_atom": 0.7, "centre_eV": -9.88, "lower_mark_eV": -10.0, "upper_mark_eV": -9.5}, "Te 5p": {"electrons_per_atom": 1.3, "centre_eV": -5.93, "lower_mark_eV": -6.1, "upper_mark_eV": -5.5}, "O 2p": {"electrons_per_atom": 4.8, "centre_eV": -2.67, "lower_mark_eV": -4.7, "upper_mark_eV": -1.4}}, "shares_within_0.3_eV_of_the_valence_band_top_percent": {"Eu 4f": 75, "O 2p": 21, "Eu 5d": 2, "the rest": 2}, "shares_within_0.3_eV_of_the_conduction_band_bottom_percent": {"Eu 4f": 86, "O 2p": 10, "Eu 5d": 2, "the rest": 2}, "shares_of_the_highest_filled_state_percent": {"Eu 4f": 58, "O 2p": 38, "Eu 5d": 1, "the rest": 2}, "shares_of_the_lowest_empty_state_percent": {"Eu 4f": 89, "O 2p": 5, "Eu 5d": 4, "Te 5s": 1, "the rest": 1}, "other_spins_edge_below_the_valence_band_top_eV": 1.25, "other_spins_edge_above_the_conduction_band_bottom_eV": 2.51, "top_and_bottom_have_opposite_spins": false}, "ground_state": {"method": "r²SCAN", "program": "our DFT code", "energy_above_hull_meV_per_atom": 0, "magnetic_order": "ferromagnetic"}, "notes_on_the_results": {"notes": ["The remaining notes are on the crystal's structure and ground state.", "Its Eu has a moment of about 6 μB, which marks it as trivalent, or nearly so. The real trivalent ion has no moment in its ground state, since its orbital moment, which is left out here, cancels its spin. r²SCAN also puts its one empty majority-spin 4f level at or just above the Fermi level, which closes any real gap or makes it far too narrow."]}, "run_times": {"this_property": ["Our DFT code, r²SCAN single point with density of states (19 atoms, 5×5×5 k-mesh, 9×9×9 k-mesh for the density of states, spin-polarised): 2.1 min on 16 vCPUs (Intel Xeon)."]}}